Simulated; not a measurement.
{"material": "amorphous Zr₅₈La₄₂ oxide", "nominal_atomic_percent": {"La": 15.05, "O": 64.16, "Zr": 20.79}, "how_its_cells_were_made": "The learned potential PET-MAD-S 1.6 cooled 6 melts of about 101 atoms (starting temperature 3800 to 4400 K) at 85 to 750 K/ps, with its pressure corrected to DFT's, to 45% of their starting temperature, and then to 300 K in a few ps. VASP, in r²SCAN+rVV10 without spin, then relaxed each glass's atoms and volume at 0 K. Springs kept the hot anions from pairing. So fast a quench leaves more disorder than a real glass has, and the composition may really crystallise or unmix.", "cell": "Number 2 of 6. One cell's values scatter about the glass's.", "atoms_in_the_cell": {"La": 14, "O": 63, "Zr": 21}, "structure": {"method": "A learned potential's quench, last relaxed in r²SCAN+rVV10 by our DFT code.", "cubic_cell_side_angstrom": 11.3, "positions_angstrom": {"La": [[10.49, 9.91, 6.82], [4.67, 10.85, 10.54], [3.22, 10.27, 7.21], [0.07, 5.4, 10.51], [4.74, 2.3, 4.63], [2.35, 1.79, 1.43], [6.69, 11.26, 2.05], [8.23, 10.87, 9.77], [2.7, 5.33, 2.46], [3.68, 5.15, 6.7], [9.7, 2.25, 7.74], [6.31, 7.49, 0.73], [7.91, 3.97, 10.74], [10.54, 4.03, 2.63]], "O": [[8.4, 3.32, 3.24], [2.99, 7.74, 6.82], [4.59, 9.06, 0.97], [1.47, 11.24, 2.68], [4.29, 6.32, 8.77], [6.6, 4.85, 1.35], [4.18, 1.83, 11.1], [0.06, 3.13, 9.36], [1.3, 1.11, 10.46], [8.86, 1.88, 10.03], [4.23, 9.13, 9.05], [2.27, 4.14, 0.19], [6.23, 0.79, 9.15], [5.71, 9.4, 6.83], [7.26, 3.54, 8.52], [4.15, 3.39, 2.5], [0.82, 1.74, 7.05], [4.03, 6.4, 0.65], [7.38, 9.63, 3.79], [1.44, 3.4, 3.26], [6.78, 2.0, 0.93], [1.78, 5.41, 8.52], [0.19, 6.89, 4.02], [6.08, 4.39, 4.74], [9.29, 7.44, 1.84], [10.04, 3.76, 0.36], [4.63, 9.11, 3.99], [11.26, 1.91, 1.57], [5.33, 3.21, 6.92], [9.32, 8.1, 5.58], [2.84, 3.11, 5.68], [9.17, 0.48, 6.27], [6.87, 7.05, 2.99], [8.78, 0.57, 2.79], [0.48, 7.38, 6.5], [5.33, 4.11, 10.33], [10.39, 11.12, 0.36], [6.02, 6.2, 6.85], [8.93, 5.86, 4.15], [10.37, 9.45, 3.16], [8.88, 5.73, 7.22], [0.51, 5.92, 1.52], [6.93, 7.63, 9.47], [9.01, 9.13, 8.37], [2.17, 8.25, 2.63], [0.5, 8.7, 0.35], [10.56, 0.11, 9.01], [4.1, 0.04, 5.24], [8.97, 5.96, 10.32], [1.87, 9.74, 5.16], [6.66, 0.84, 4.57], [2.13, 7.06, 10.37], [10.75, 1.58, 4.23], [7.01, 9.97, 0.18], [3.36, 3.54, 8.78], [3.49, 0.93, 8.49], [2.96, 6.07, 4.63], [11.15, 4.32, 5.58], [1.19, 9.53, 8.5], [2.49, 10.19, 11.11], [8.43, 3.14, 5.96], [10.9, 7.18, 8.96], [4.23, 0.51, 2.6]], "Zr": [[1.87, 2.18, 8.74], [0.96, 2.75, 5.18], [3.13, 10.36, 3.56], [5.24, 2.51, 8.84], [1.58, 7.41, 8.35], [10.65, 1.88, 10.92], [5.48, 7.78, 8.13], [3.39, 5.25, 10.18], [10.26, 6.21, 5.68], [8.59, 8.06, 3.66], [8.61, 1.61, 4.58], [5.9, 10.17, 5.07], [5.26, 3.18, 0.87], [7.23, 5.04, 3.29], [7.07, 4.46, 6.73], [8.88, 7.13, 8.74], [11.21, 7.83, 2.08], [2.77, 8.3, 0.6], [10.71, 0.09, 2.49], [1.87, 7.69, 4.97], [0.6, 10.34, 10.33]]}}, "density": {"method": "The volume that VASP's r²SCAN+rVV10 gave after the learned potential's quench.", "known_error": "It was 4% from the measured density (root mean square) in 45 oxide glasses and dense films.", "g_per_cm3": 5.6}, "thermal_conductivity": {"method": "Calculated by the harmonic theory of Allen and Feldman, in r²SCAN+rVV10 without spin, by our plane-wave PAW DFT code. That relaxed the cell's atoms again at its volume, to 0.003 eV/Å, and found its force constants by perturbation theory, at 500 eV and Γ. They were interpolated to 4×4×4 wavevectors, with the long-ranged forces of the Born charges. A mode's diffusivity sums its couplings to the others by the heat flux, and we gave that sum's delta function a Gaussian's standard deviation of 1 meV, which is four spacings of the lower half of the modes. The modes have Bose–Einstein statistics, and the structure is frozen at every temperature. Anharmonicity, the long free paths of sound waves, any electrons' heat and a film's interfaces are left out.", "known_error": "It usually reads low, and it failed its check on films. For about 55 bulk oxide glasses at room temperature, it gave a median 0.8 of the measured value, and 0.65 to 1.1 for eight in ten. About a quarter of those were measured as diffusivities, which we multiplied by our own heat capacities. For 19 oxide and nitride films the median was 0.8 too, but that range was 0.5 to 1.6, and it predicted the changes between one laboratory's films no better than assuming none. In–Zn and In–Ga–Zn oxides read 0.45 to 0.75, and no oxide of Hf or Zr could be checked. Other temperatures are nearly unchecked, and the cold values can be much lower still, as Si₃N₄'s was at 100 K.", "at_300_k_w_per_m_k": 0.827, "along_x_y_and_z_at_300_k_w_per_m_k": [0.873, 0.783, 0.824], "by_temperature_w_per_m_k": {"100 K": 0.438, "150 K": 0.594, "200 K": 0.702, "250 K": 0.776, "300 K": 0.827, "400 K": 0.888, "500 K": 0.92, "600 K": 0.94}}, "dielectric_response": {"method": "Perturbation theory in r²SCAN+rVV10 by our DFT code, on a shifted 2×2×2 mesh, with the ions' part from the harmonic modes at Γ. One soft mode can dominate that part in a cell.", "known_error": "These weren't themselves checked against measurements. In 356 oxide cells both constants were a median 2% above those of a method in VASP, whose static constant erred by about 25% against measured oxides. That one was 1.6 to 1.8 times too high for five of nine films with much La or Zr, and only 0.4 to 0.6 of the four highest measured constants, those of Nb₂O₅, SrTa₂O₆, LaLuO₃ and a bismuth borate.", "electronic_dielectric_constant": 4.34, "static_dielectric_constant": 24.8, "mean_born_charges_e": {"La": 4.2, "O": -2.59, "Zr": 4.96}}, "notes_on_the_results": {"remarks": ["2 of the 6 melts showed Bragg peaks at first, and ended amorphous only when cooled again, faster."]}, "run_times": ["r²SCAN+rVV10 relaxation, perturbation theory with a field and Allen–Feldman sums in our DFT code (98 atoms): 643 s on 16 vCPUs (AMD EPYC)."]}